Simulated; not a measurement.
{"formula": "KPN2", "space_group": "I-42d", "property": "orbital make-up of the electronic states", "method": {"name": "r²SCAN, with Löwdin's projections of the states", "program": "our DFT code", "known_error": "In our tests on 61 crystals, our DFT code and VASP agreed within 0.05 eV on a centre and 1 point on a share nine times in ten, but another choice of orbitals often changes a share by 10 to 60% of itself, and typically moves a centre by 0.1 eV, or by 0.3 for an early metal's d and 0.7 for a metal's p."}, "notes": ["Our DFT code projects the states on free atoms' orbitals, made orthogonal by Löwdin's method, and our own script averages over energy, so counts and shares are approximate.", "A shell's centre is the mean energy of the middle 80% of its filled states, over all its element's atoms, and its marks are the means around their 10% and 90% points. Its count includes its share of the bonds, so a formally empty shell has one too.", "Energies are from the valence-band top, and states are counted down to −12 eV, or −17 for K 3p. A shell may have gaps between its marks, so its centre is a mean and needn't be a level. Weight in a distant band can pull a mark far out, and the centre too.", "The shares of the highest filled and the lowest empty state are means over any states that are degenerate with them. Those within 0.3 eV can differ, since a flatter band nearby can outweigh that state.", "The remaining notes are on the crystal's structure and ground state.", "The gap in r²SCAN is typically 20 to 30% too narrow, by our tests."], "caution": "Some of these results are doubtful; see the notes after them.", "structure": {"cell": {"a": 5.229, "c": 7.239}, "sites": [["K", "4a", 0, 0, 0], ["P", "4b", 0, 0, 0.5], ["N", "8d", 0.43, 0.25, 0.125]], "relaxed_in": "r²SCAN", "starting_structure": "a calculated one, made by putting other elements into a structure from the Materials Project or the Crystallography Open Database and relaxing it with the learned potential PET-OMat"}, "values": {"filled_shells": {"K 3p": {"electrons_per_atom": 6.0, "centre_eV": -13.51, "lower_mark_eV": -13.9, "upper_mark_eV": -13.1}, "P 3p": {"electrons_per_atom": 1.5, "centre_eV": -7.44, "lower_mark_eV": -10.3, "upper_mark_eV": -2.9}, "N 2p": {"electrons_per_atom": 4.5, "centre_eV": -3.46, "lower_mark_eV": -8.6, "upper_mark_eV": -0.7}}, "shares_within_0.3_eV_of_the_valence_band_top_percent": {"N 2p": 92, "P 3p": 2, "the rest": 6}, "shares_within_0.3_eV_of_the_conduction_band_bottom_percent": {"P 3p": 50, "N 2p": 6, "the rest": 44}, "shares_of_the_highest_filled_state_percent": {"N 2p": 94, "P 3p": 2, "the rest": 4}, "shares_of_the_lowest_empty_state_percent": {"P 3p": 54, "N 2p": 6, "the rest": 40}}, "ground_state": {"method": "r²SCAN", "program": "our DFT code", "energy_above_hull_meV_per_atom": 0, "magnetic_order": "none"}, "notes_on_the_results": {"notes": ["What a shell has below the lowest energy that is counted, as in the 2s bands of N, O and F, is left out, so its count can be short. That limit may run through a band here, so the marks and centres of P 3p may depend on it.", "The highest energy at which K 3p holds most of the states is −13.06 eV, with no empty range between that and the next filled states.", "The rest of the states lies in shells that aren't named, such as most elements' outer s, or in no orbital, as between the atoms. At the conduction-band bottom it is so large that the named shells are a poor description. Most metals' empty p shells aren't projected on, so their neighbours' counts and shares take in part of that weight."]}, "run_times": {"this_property": ["Our DFT code, r²SCAN single point with density of states (8 atoms, 7×7×7 k-mesh, 15×15×15 k-mesh for the density of states): 12 s on 16 vCPUs (Intel Xeon)."]}}